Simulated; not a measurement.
{"formula": "AlPSeS3", "space_group": "P1", "property": "lattice thermal conductivity", "of": {"temperature_K": 600}, "method": {"name": "the phonons' Boltzmann equation with three-phonon, four-phonon and isotope scattering, and wave-like tunnelling between branches, on forces from r²SCAN", "program": "The DFT code, phono3py 4.13 and FourPhonon 1.3, with our own scripts for the force constants", "known_error": "In our test of r²SCAN near 300 K on 44 crystals that are bonded in three dimensions, it lay typically 13% above single crystals' measured values and 50% above polycrystals', and one in ten was off by a factor of 2."}, "notes": ["Se and S are ordered here on sites with like surroundings, over which a real sample may mix them at random. The conductivity is the ordered model's. Scattering by disorder is left out, so the disordered alloy's may be several times lower, above all where it mixes unlike masses.", "The conductivity is a mean over directions, for the perfect lattice as it is at 0 K, whether or not that survives to this temperature.", "The force constants were fitted to the forces in 296 randomly displaced supercells, with Born charges found by perturbation theory with r²SCAN.", "The strongest bonds set the cubic forces' share, which says little of a loosely held atom.", "The carriers' medians are weighted by the heat that each mode carries, and that of the free path needn't be the product of the other two. These medians follow whichever modes still carry the heat, so more scattering can raise them.", "Branches are counted from the lowest at each wavevector.", "The phonons' mesh has 2,197 wavevectors, and a listed mode's share of the heat is that of all its equivalent wavevectors together. The modes nearest Γ also stand for the longer waves that the mesh misses, so their shares, and those of the lowest frequencies, depend on the mesh. The four-phonon rates are sampled at random, so the lifetime and share of a mode that is scattered mostly that way can be far off.", "Tunnelling between branches is in the conductivity, and is left out of the shares of the heat and of the medians.", "An element's sites are numbered in the order in which the structure lists them.", "Wavevectors q are in the reciprocal axes of the conventional cell.", "The remaining notes are on the crystal's structure and ground state.", "The gap in r²SCAN is typically 20 to 30% too narrow, by our tests."], "structure": {"cell": {"a": 5.64, "b": 5.745, "c": 5.917, "alpha": 117.84, "beta": 118.35, "gamma": 89.97}, "sites": [["Al", "1a", 0, 0, 0], ["P", "1a", 0.256, 0.7638, 0.5078], ["Se", "1a", 0.8875, 0.4089, 0.2497], ["S", "1a", 0.1552, 0.0951, 0.7521], ["S", "1a", 0.3489, 0.8582, 0.2584], ["S", "1a", 0.5971, 0.6664, 0.7526]], "relaxed_in": "r²SCAN", "starting_structure": "a calculated one from the Open Quantum Materials Database"}, "values": {"conductivity_W_per_m_K": 2.9, "conductivity_by_axis_W_per_m_K": {"a": 2.7, "b": 2.5, "c": 3.0}, "principal_conductivities_W_per_m_K": [2.5, 2.7, 3.6], "isotopically_pure_conductivity_W_per_m_K": 3.0, "conductivity_in_100_nm_grains_W_per_m_K": 2.2, "conductivity_by_axis_within_one_100_nm_grain_W_per_m_K": {"a": 2.0, "b": 1.9, "c": 2.1}, "frequency_below_which_heat_is_carried_in_100_nm_grains_cm-1": {"50%": 58, "90%": 170}, "percent_of_heat_by_the_lowest_three_branches_in_100_nm_grains": 79, "lattice_thermal_diffusivity_mm2_per_s": 1.8, "isochoric_heat_capacity_MJ_per_m3_K": 1.66, "heat_carriers": {"median_free_path_nm": 22, "median_speed_km_per_s": 2.5, "median_lifetime_ps": 8.1, "percent_of_heat_capacity_that_carries_half_the_heat": 1.4}, "frequency_below_which_heat_is_carried_cm-1": {"50%": 47, "90%": 136}, "percent_of_heat_by_frequency_cm-1": {"0 to 20": 11, "20 to 40": 28, "40 to 60": 24, "60 to 80": 15, "80 to 100": 8, "100 to 120": 3, "120 to 140": 1, "140 to 160": 1, "160 to 180": 2, "180 to 200": 2, "over 200": 4}, "percent_of_heat_by_branch": {"1": 29, "2": 28, "3": 28, "4": 3, "5": 2, "6": 2, "7 to 18": 9}, "modes_that_carry_the_most_heat": [{"branch": 3, "at": "q = (0, 0, 1/13)", "equivalent_wavevectors": 2, "frequency_cm-1": 25, "speed_km_per_s": 4.1, "lifetime_ps": 76, "percent_of_heat": 2.0}, {"branch": 3, "at": "q = (0, 1/13, −1/13)", "equivalent_wavevectors": 2, "frequency_cm-1": 26, "speed_km_per_s": 4.7, "lifetime_ps": 35, "percent_of_heat": 1.3}, {"branch": 3, "at": "q = (0, 1/13, 0)", "equivalent_wavevectors": 2, "frequency_cm-1": 24, "speed_km_per_s": 4.5, "lifetime_ps": 36, "percent_of_heat": 1.2}, {"branch": 3, "at": "q = (1/13, 0, 0)", "equivalent_wavevectors": 2, "frequency_cm-1": 26, "speed_km_per_s": 4.8, "lifetime_ps": 27, "percent_of_heat": 1.1}, {"branch": 1, "at": "q = (1/13, 0, 0)", "equivalent_wavevectors": 2, "frequency_cm-1": 12, "speed_km_per_s": 2.9, "lifetime_ps": 70, "percent_of_heat": 1.0}, {"branch": 3, "at": "q = (1/13, −1/13, 0)", "equivalent_wavevectors": 2, "frequency_cm-1": 24, "speed_km_per_s": 4.1, "lifetime_ps": 38, "percent_of_heat": 1.0}, {"branch": 1, "at": "q = (1/13, 0, −1/13)", "equivalent_wavevectors": 2, "frequency_cm-1": 12, "speed_km_per_s": 2.5, "lifetime_ps": 88, "percent_of_heat": 1.0}, {"branch": 2, "at": "q = (0, 1/13, −1/13)", "equivalent_wavevectors": 2, "frequency_cm-1": 15, "speed_km_per_s": 3.1, "lifetime_ps": 61, "percent_of_heat": 1.0}], "heat_capacity_weighted_anharmonic_linewidth_percent_of_frequency": 2.1, "cubic_forces_at_classical_thermal_displacements_percent_of_harmonic": 22, "four_phonon_percent_of_heat_carrying_phonons_scattering": 20, "tunnelling_percent_of_conductivity": 3}, "ground_state": {"method": "r²SCAN", "program": "dft", "energy_above_hull_meV_per_atom": 20, "magnetic_order": "none"}, "notes_on_the_results": {"notes": ["The direction of the lowest principal value lies 14° from b.", "The conductivity would be 29% higher without four-phonon scattering, and unchanged in the relaxation-time approximation.", "Our own correction for the longest sound waves, which phono3py's mesh samples poorly, gives 9% of the conductivity.", "The grains' walls are taken to scatter every phonon. The conductivity in grains includes 0.10 W/(m K) of tunnelling, which was calculated again with the walls' scattering added to the modes' widths. The values by axis within one grain include tunnelling.", "Tunnelling isn't calculated again for the mean values without four-phonon scattering and with one isotope of each element, but is held at 0.09 W/(m K).", "By the fitted force constants, the lowest optical mode at Γ is 83 cm⁻¹, with 51% of its kinetic energy on Se and 40% on S (22% on S2 and 11% on S1); and the lowest mode of the waves that double the cell, at q = (0, 1/2, 1/2), is 43 cm⁻¹, with 49% of its kinetic energy on Se, 30% on S (15% on S3 and 13% on S1), 11% on Al and 11% on P. A mode can be low because its atoms are heavy, so these shares needn't show which atom is held most loosely.", "A separate calculation of its harmonic spectrum, by frozen waves, found no imaginary mode at its own wavevectors."]}, "run_times": {"this_property": ["Drawing of randomly displaced supercells: 3 s on 4 vCPUs (AMD EPYC).", "r²SCAN single point, 298 runs: from 6 s (18 atoms, 12 k-points) to 23 s (30 atoms, 12 k-points) on 4 vCPUs (AMD EPYC), summing to 64 min.", "r²SCAN single point, 2 runs (30 atoms, 16 k-points): 10 s each on 16 vCPUs (AMD EPYC).", "r²SCAN DFPT permittivity and Born charges with their ground state (6 atoms, 120 k-points, further k-points of its own for the field's response): 12 s on 16 vCPUs (AMD EPYC).", "phono3py and FourPhonon, phonon Boltzmann transport with three-phonon scattering and randomly sampled four-phonon processes, after a fit of force constants to given forces (6 atoms, 2,197 three-phonon q-points): 14 min on 16 vCPUs (AMD EPYC).", "Together these used 8.1 vCPU-hours."]}}